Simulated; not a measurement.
{"formula": "Cs5P2I", "space_group": "I4/mcm", "property": "orbital make-up of the electronic states", "method": {"name": "r²SCAN+rVV10, with Löwdin's projections of the states", "program": "our DFT code", "known_error": "In our tests on 61 crystals, our DFT code and VASP agreed within 0.05 eV on a centre and 1 point on a share nine times in ten, but another choice of orbitals often changes a share by 10 to 60% of itself, and typically moves a centre by 0.1 eV, or by 0.3 for an early metal's d and 0.7 for a metal's p."}, "notes": ["Our DFT code projects the states on free atoms' orbitals, made orthogonal by Löwdin's method, and our own script averages over energy, so counts and shares are approximate.", "A shell's centre is the mean energy of the middle 80% of its filled states, over all its element's atoms, and its marks are the means around their 10% and 90% points. Its count includes its share of the bonds, so a formally empty shell has one too.", "Energies are from the valence-band top, and states are counted down to −17 eV. A shell may have gaps between its marks, so its centre is a mean and needn't be a level. Weight in a distant band can pull a mark far out, and the centre too.", "The shares of the highest filled and the lowest empty state are means over any states that are degenerate with them. Those within 0.3 eV can differ, since a flatter band nearby can outweigh that state.", "The empty d shell of Cs isn't projected on, so the other atoms' shares take in part of that weight.", "These states are calculated without spin–orbit coupling, which would split Cs 5p and I 5p."], "caution": "Some of these results are doubtful; see the notes after them.", "values": {"filled_shells": {"Cs 5p": {"electrons_per_atom": 5.9, "centre_eV": -10.49, "lower_mark_eV": -11.2, "upper_mark_eV": -10.0}, "P 3p": {"electrons_per_atom": 4.4, "centre_eV": -1.54, "lower_mark_eV": -4.6, "upper_mark_eV": -0.2}, "I 5p": {"electrons_per_atom": 5.7, "centre_eV": -4.78, "lower_mark_eV": -4.9, "upper_mark_eV": -4.7}}, "shares_within_0.3_eV_of_the_valence_band_top_percent": {"P 3p": 80, "the rest": 20}, "shares_within_0.3_eV_of_the_conduction_band_bottom_percent": {"P 3p": 4, "I 5p": 1, "the rest": 94}, "shares_of_the_highest_filled_state_percent": {"P 3p": 88, "the rest": 12}, "shares_of_the_lowest_empty_state_percent": {"P 3p": 5, "the rest": 95}}, "structure": {"cell": {"a": 9.205, "c": 16.582}, "sites": [["Cs", "4c", 0, 0, 0], ["Cs", "16l", 0.1844, 0.6844, 0.1314], ["P", "8h", 0.4116, 0.9116, 0], ["I", "4a", 0, 0, 0.25]], "relaxed_in": "r²SCAN+rVV10", "starting_structure": "a calculated one from the Alexandria database"}, "ground_state": {"method": "r²SCAN+rVV10", "program": "our DFT code", "energy_above_hull_meV_per_atom": 9, "magnetic_order": "none"}, "notes_on_the_results": {"notes": ["The highest energy at which Cs 5p holds most of the states is −9.44 eV, and the next band begins 1.90 eV above that.", "The rest of the states lies in shells that aren't named, such as most elements' outer s, or in no orbital, as between the atoms. At the conduction-band bottom it is so large that the named shells are a poor description. Most metals' empty p shells aren't projected on, so their neighbours' counts and shares take in part of that weight.", "The remaining notes are on the crystal's structure and ground state.", "In r²SCAN+rVV10, a gap as narrow as this crystal's is often half the real one, or less."]}, "run_times": {"this_property": ["Our DFT code, r²SCAN+rVV10 single point with density of states (16 atoms, 4×4×4 k-mesh, 7×7×7 k-mesh for the density of states): 36 s on 16 vCPUs (AMD EPYC)."]}}